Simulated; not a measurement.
{"formula": "Ba2ScPaS6", "space_group": "P2_1/c", "property": "electric field gradients and quadrupole couplings", "method": {"name": "r²SCAN+rVV10", "program": "dft", "known_error": "In our tests on 74 crystals, 83 quadrupole couplings of various elements lay typically 10% from the measured ones, and within 25% four times in five, though small ones can be far off."}, "notes": ["The gradients are for atoms at rest. Vzz is the tensor's principal value of largest size. A coupling is the size of eQVzz/h, for the isotope's tabulated quadrupole moment Q (Stone, IAEA, INDC(NDS)-0833, 2021). A site's number counts its element's sites in the structure's order. The gradients are calculated with harder PAW data than usual, which can change the gradients at elements other than Pa by about a tenth.", "Spin–orbit coupling is left out, which can move the gradients at and beside Pa. In our tests it moved some heavy elements' by next to nothing, and Bi's in Bi₂Se₃ by over half.", "The remaining notes are on the crystal's structure and ground state.", "Few compounds of Pa have been made, so a missing competing phase is likelier than usual.", "The gap in r²SCAN+rVV10 is typically 20 to 30% too narrow, by our tests.", "With spin–orbit coupling a gap in r²SCAN+rVV10 is usually too narrow, so it needn't be nearer the real one than the gap without."], "caution": "Some of these results are doubtful; see the notes after them.", "structure": {"cell": {"a": 7.108, "b": 7.229, "c": 12.364, "beta": 124.91}, "sites": [["Ba", "4e", 0.2375, 0.0499, 0.7491], ["Sc", "2a", 0, 0, 0], ["Pa", "2d", 0.5, 0, 0.5], ["S", "4e", 0.1688, 0.2113, 0.4633], ["S", "4e", 0.2521, 0.7061, 0.4633], ["S", "4e", 0.3173, 0.0095, 0.2469]], "relaxed_in": "r²SCAN+rVV10", "starting_structure": "a calculated one from the Alexandria database"}, "values": {"sites": {"Ba": {"Vzz_1e21_V_per_m2": -4.08, "asymmetry": 0.84, "isotope": "137Ba", "quadrupole_coupling_size_MHz": 23.3, "highest_NQR_line_MHz": 13.0}, "Sc": {"Vzz_1e21_V_per_m2": 0.36, "asymmetry": 0.16, "isotope": "45Sc", "quadrupole_coupling_size_MHz": 1.94, "highest_NQR_line_MHz": 0.414}, "Pa": {"Vzz_1e21_V_per_m2": 1.81, "asymmetry": 0.96, "Vzz_axis": "at 66° to its shortest bond (to S)"}, "S1": {"Vzz_1e21_V_per_m2": 1.27, "asymmetry": 0.85, "isotope": "33S", "quadrupole_coupling_size_MHz": 2.13, "highest_NQR_line_MHz": 1.19}, "S2": {"Vzz_1e21_V_per_m2": 1.26, "asymmetry": 0.59, "isotope": "33S", "quadrupole_coupling_size_MHz": 2.11, "highest_NQR_line_MHz": 1.11}, "S3": {"Vzz_1e21_V_per_m2": -0.56, "asymmetry": 0.72, "isotope": "33S", "quadrupole_coupling_size_MHz": 0.941, "highest_NQR_line_MHz": 0.51}}}, "ground_state": {"method": "r²SCAN+rVV10", "program": "dft", "energy_above_hull_meV_per_atom": 0, "magnetic_order": "none"}, "notes_on_the_results": {"notes": ["Where the asymmetry is near 1, Vzz's sign and axis say little."]}, "run_times": {"this_property": ["r²SCAN+rVV10 single point with electric field gradients (20 atoms, 72 k-points, 800 eV cutoff): 61 s on 16 vCPUs (Intel Xeon)."]}}